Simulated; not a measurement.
{"formula": "Ac2CoSnO6", "space_group": "C2/m", "property": "refractive index and optical absorption", "method": {"name": "r²SCAN+U by independent particles, moved to HSE06's gap, without excitons, local fields, phonons or spin–orbit coupling", "program": "dft", "known_error": "We have no test on magnets, and in our tests on 54 other crystals with direct gaps over 1.2 eV, it missed the refractive index measured below the gap by 3% on average."}, "notes": ["In a magnet one shift for all transitions is crude, and those within an ion's own shell, which colour many such crystals, are missing.", "The onsets share the error of HSE06's gap. In our tests on 44 magnetic insulators of 3d metals, HSE06 missed the measured gap, mostly an edge of absorption, by 0.7 eV on average, and was usually too wide.", "The remaining notes are on the crystal's structure and ground state.", "In our tests on oxides, the gap in r²SCAN with a U missed measured ones by 0.5 eV on average, and was about as often too wide as too narrow.", "r²SCAN+U can choose the wrong magnetic order, or give one to a crystal that really has none."], "caution": "Some of these results are doubtful; see the notes after them.", "structure": {"cell": {"a": 10.034, "b": 5.726, "c": 5.837, "beta": 125.6}, "sites": [["Co", "2a", 0, 0, 0], ["Ac", "4i", 0.2512, 0, 0.7581], ["Sn", "2d", 0, 0.5, 0.5], ["O", "4i", 0.2543, 0, 0.3348], ["O", "8j", 0.0449, 0.2514, 0.7913]], "relaxed_in": "r²SCAN+U (U = 2.3 eV on Co)", "starting_structure": "a calculated one from the Alexandria database"}, "values": {"refractive_index_at_long_wavelengths": 2.06, "electronic_permittivity": 4.23, "refractive_index_at_589_nm": 2.09, "refractive_index_at_589_nm_by_polarisation": {"perpendicular to the bc plane": 2.08, "along b": 2.08, "along c": 2.12}, "birefringence_at_long_wavelengths": 0.031, "birefringence_at_589_nm": 0.033, "abbe_number": 39, "onset_of_direct_absorption_at_1_per_μm_eV": 4.39, "onset_above_band_gap_eV": 0.49, "onset_of_direct_absorption_at_10_per_μm_eV": 5.44, "direct_absorption_at_589_nm_per_μm": 0, "efficiency_of_an_ideal_solar_cell_0.5_μm_thick_by_direct_absorption_percent": 0.0}, "ground_state": {"method": "r²SCAN+U", "program": "dft", "energy_above_hull_meV_per_atom": 0, "magnetic_order": "antiferromagnetic"}, "notes_on_the_results": {"notes": ["Every transition is moved up by 0.81 eV, which makes the least direct gap 3.92 eV, as in HSE06. That is also its band gap, to within 0.02 eV.", "The transition across r²SCAN+U's least direct gap is forbidden or nearly so: its Kane energy 2|p|²/m is under 0.01 eV. The first transition at that point whose mean Kane energy is 1 eV or more lies 1.35 eV higher.", "Direct absorption that is under 1 per μm, but can still matter in a thick piece, begins at the least direct gap of 3.92 eV.", "Some polarisation reaches 1 per μm at 4.35 eV, but from 4.52 to 4.69 eV none does, and only at 4.81 eV do they all. The first polarisation lies along b and the last at 8° from a, 90° apart. In between, the strongest absorption falls back to 0.65 per μm, at 4.58 eV.", "Up to 11 eV, the mean ε₂, smoothed by 0.1 eV, has a peak of 6.2 at 9.0 eV.", "A weaker band lies below the main absorption, and the onset at 1 per μm may be either's."]}, "run_times": {"this_property": ["HSE06 single point with band energies (20 atoms, 24 k-points, bands at 5 k-points, spin-polarised): 42 s on 32 vCPUs (Intel Xeon).", "r²SCAN+U single point with independent-particle optics, 2 runs (20 atoms, 150 k-points, spin-polarised): 99 s (1 k-point for the optics, 90 empty bands) and 21 min (118 empty bands, k·p interpolation between the k-points) on 16 vCPUs.", "Together these used 6.5 vCPU-hours."]}}